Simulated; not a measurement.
{"formula": "Ba4TiAs4", "space_group": "P-43n", "property": "orbital make-up of the electronic states", "method": {"name": "r²SCAN+rVV10, with Löwdin's projections of the states", "program": "our DFT code", "known_error": "In our tests on 61 crystals, our DFT code and VASP agreed within 0.05 eV on a centre and 1 point on a share nine times in ten, but another choice of orbitals often changes a share by 10 to 60% of itself, and typically moves a centre by 0.1 eV, or by 0.3 for an early metal's d and 0.7 for a metal's p."}, "notes": ["Our DFT code projects the states on free atoms' orbitals, made orthogonal by Löwdin's method, and our own script averages over energy, so counts and shares are approximate.", "A shell's centre is the mean energy of the middle 80% of its filled states, over all its element's atoms, and its marks are the means around their 10% and 90% points. Its count includes its share of the bonds, so a formally empty shell has one too.", "Energies are from the valence-band top, and states are counted down to −17 eV. A shell may have gaps between its marks, so its centre is a mean and needn't be a level. Weight in a distant band can pull a mark far out, and the centre too.", "The shares of the highest filled and the lowest empty state are means over any states that are degenerate with them. Those within 0.3 eV can differ, since a flatter band nearby can outweigh that state.", "The rest of the states lies in shells that aren't named, such as most elements' outer s, or in no orbital, as between the atoms. Most metals' empty p shells aren't projected on, so their neighbours' counts and shares take in part of that weight.", "The empty d shell of Ba is projected on for the shares, and not for the counts.", "The d shell of Ba is wide enough to take in part of the neighbours' states, so its weight in the filled states can be too high.", "These states are calculated without spin–orbit coupling, which would split Ba 5p.", "The remaining notes are on the crystal's structure and ground state.", "The gap in r²SCAN+rVV10 is typically 20 to 30% too narrow, by our tests."], "structure": {"cell": {"a": 13.456}, "sites": [["Ba", "8e", 0.1485, 0.1485, 0.1485], ["Ba", "24i", 0.0924, 0.3515, 0.8635], ["Ti", "2a", 0, 0, 0], ["Ti", "6c", 0.25, 0.5, 0], ["As", "8e", 0.394, 0.394, 0.394], ["As", "24i", 0.105, 0.3513, 0.612]], "relaxed_in": "r²SCAN+rVV10", "starting_structure": "a measured one from the Crystallography Open Database"}, "values": {"filled_shells": {"Ba 5p": {"electrons_per_atom": 6.0, "centre_eV": -13.05, "lower_mark_eV": -13.3, "upper_mark_eV": -12.6}, "Ti 3d": {"electrons_per_atom": 2.8, "centre_eV": -1.38, "lower_mark_eV": null, "upper_mark_eV": -0.9}, "As 4s": {"electrons_per_atom": 1.8, "centre_eV": -9.18, "lower_mark_eV": -10.0, "upper_mark_eV": -9.0}, "As 4p": {"electrons_per_atom": 4.6, "centre_eV": -1.17, "lower_mark_eV": -2.1, "upper_mark_eV": -0.3}}, "shares_within_0.3_eV_of_the_valence_band_top_percent": {"As 4p": 77, "Ba 5d": 17, "Ti 3d": 1, "the rest": 4}, "shares_within_0.3_eV_of_the_conduction_band_bottom_percent": {"Ba 5d": 58, "Ti 3d": 30, "As 4p": 7, "As 4s": 1, "the rest": 5}, "shares_of_the_highest_filled_state_percent": {"As 4p": 81, "Ba 5d": 14, "the rest": 5}, "shares_of_the_lowest_empty_state_percent": {"Ba 5d": 71, "Ti 3d": 19, "As 4p": 5, "the rest": 5}}, "ground_state": {"method": "r²SCAN+rVV10", "program": "our DFT code", "energy_above_hull_meV_per_atom": 0, "magnetic_order": "none"}, "notes_on_the_results": {"notes": ["Part of Ti 3d lies far down, among the s bands, which pull its lower mark down to −4.3 eV, so that isn't given as a value.", "The highest energy at which Ba 5p holds most of the states is −12.84 eV, and the next band begins 3.00 eV above that."]}, "run_times": {"this_property": ["Our DFT code, r²SCAN+rVV10 single point with density of states, 2 runs (72 atoms, 3×3×3 k-mesh, 5×5×5 k-mesh for the density of states): 15 to 20 min each on 16 vCPUs (AMD EPYC).", "Of these, the runs added for the analysis of the shells (methods run: r²SCAN+rVV10) used 4.1 vCPU-hours.", "Of these, the runs added for the analysis of the band edges (methods run: r²SCAN+rVV10) used 5.3 vCPU-hours.", "A calculation may also rest on runs that weren't added for it."]}}